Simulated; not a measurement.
{"formula": "NdRh2P2", "space_group": "P4/nmm", "property": "vacancy", "of": {"defect": "Nd vacancy", "charge": 0}, "method": {"name": "r²SCAN supercell, relaxed in a fixed cell", "program": "our DFT code", "known_error": "In 25 pure metals the vacancy's energy was 0.3 eV from the measured one on average and up to 1.1 eV off; no alloy or metallic compound was checked, and of magnetic compounds only two oxides, whose O vacancies were 0.3 and 0.9 eV too high."}, "notes": ["It is in a supercell of 50 atoms that repeats every 9.3 Å.", "The 4f electrons of Nd are held in the core, so their moments are left out, and their number can't change beside a vacancy.", "In the compound the chemical potential of Nd is at most its element's, and wherever it is lower, the vacancy costs less by as much.", "The remaining notes are on the crystal's structure and ground state.", "Nd is calculated as trivalent, with its 4f electrons held in the core, so their moment and levels are left out. Its PAW file is pslibrary's, regenerated with an added f projector that was set by agreement with VASP."], "caution": "The crystal's structure or ground state is in some doubt; see the notes after the results.", "values": {"formation_energy_with_its_atom_put_in_its_element_eV": 4.83, "the_same_with_no_atom_moved_eV": 4.91, "element_as": "double hcp Nd (space group P6_3/mmc)", "change_of_net_moment_without_4f_moments_muB": 0.0}, "structure": {"origin_choice": 2, "cell": {"a": 4.158, "c": 9.539}, "sites": [["Nd", "2c", 0.25, 0.25, 0.2582], ["Rh", "2a", 0.75, 0.25, 0], ["Rh", "2c", 0.25, 0.25, 0.6108], ["P", "2b", 0.75, 0.25, 0.5], ["P", "2c", 0.25, 0.25, 0.862]], "relaxed_in": "r²SCAN", "starting_structure": "a calculated one from the Materials Project"}, "ground_state": {"method": "r²SCAN", "program": "our DFT code", "energy_above_hull_meV_per_atom": 8, "magnetic_order_without_4f_moments": "none"}, "notes_on_the_results": {"notes": ["Relaxing moves the nearest atoms: 8 P by 0.02 Å inwards on average; 9 Rh by 0.01 Å inwards on average.", "A learned potential (PET-OMat) gave DFT its first guess, and found no other low minimum by pushing the atoms around this vacancy.", "The remaining notes are on the crystal's structure and ground state.", "Learned potentials relaxed some other structures of this formula and put them higher, and DFT didn't calculate them, so one may still be lower."]}, "run_times": {"this_property": ["The learned potential PET-OMat, relaxations of a supercell with a vacancy (49 atoms, 1 defect position): 35 s on 16 vCPUs (AMD EPYC).", "Our DFT code, r²SCAN relaxation in a fixed cell, 2 runs (3×3×3 k-mesh): 46 s (49 atoms, 4 steps) and 51 s (50 atoms, 5 steps) on 16 vCPUs (AMD EPYC).", "Our DFT code, r²SCAN single point, 5 runs: from 36 s (49 atoms, 3×3×3 k-mesh) to 3.9 min (49 atoms, 200 k-points) on 16 vCPUs, summing to 9.3 min.", "Our DFT code, r²SCAN single point (10 atoms, 135 k-points): 19 s on 4 vCPUs (AMD EPYC).", "Together these used 3.1 vCPU-hours.", "Its runs, timed or not, include those on the perfect crystal, but not any shared ones behind its element's energy."]}}